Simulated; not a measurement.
{"material": "amorphous Al₀.₇Er₀.₃O₁.₅ on GaAs", "family": "amorphous insulators on silicon, germanium and other cubic channels", "design": {"channel": "GaAs", "host": "Al", "guest": "Er", "share": 0.3, "nitrogen": 0}, "what": "one periodic stack of amorphous Al₀.₇Er₀.₃O₁.₅ and GaAs(001), with two interfaces", "formula": "Al42Er18Ga48As40O102", "method": "A stack is periodic, with two abrupt interfaces on GaAs(001), and has no native oxide, interlayer, hydrogen or fixed charge. Both of the channel's faces end in Ga. The insulator has just enough extra anions to take the electrons of the faces' cut bonds. The insulator was melted and quenched between the faces by the learned potential PET-MAD, with every mass set to 25 u, under restraints that keep the channel whole, its back bonds free of anions, the anions apart and the film unpolarised. Then r²SCAN relaxed it for up to about eight steps at one k-point, with the channel's inner planes held, and lined up the two sides by the potentials at their atoms. The insulator's edges are medians over 6 cells of the glass alone, which PET-MAD quenched and r²SCAN relaxed. They are from PBE0 with 1/ε∞ of exact exchange, in one snapshot of PET-MAD's zero-point and 300 K vibrations. The channel's edges are HSE06's at r²SCAN's lattice, with the valence edge raised as spin–orbit coupling raises r²SCAN's. The code is our DFT code, but for the channel's lattice and spin–orbit shift and the glass's ε∞, which are VASP's.", "check_against_measurements": {"summary": "This method failed its check, against internal photoemission from one group on 12 channels and photoemission from seven groups on silicon. Between channels, a change in the insulator's conduction edge over the channel's valence edge was 0.68 eV off (root mean square), where 0.5 was allowed and predicting no change gives 0.70. A change of insulator was 0.69 eV off for electrons, against 0.64, and 0.87 for holes, against 0.92. Without silica, both were about twice as far off as predicting no change. Against internal photoemission, the conduction edges of insulators other than silica lay 0.5 eV too low on silicon, on average, and 0.5 eV too high on germanium. Barriers for holes were 0.7 eV too high on average, and Al₂O₃'s and HfO₂'s on silicon 0.9 to 2.3 eV too high. Nine of the alloy channels weren't compared, SiGe among them. The channel's gap, which the barrier for electrons subtracts, is unchecked, as are the density, the permittivity and the bonds.", "properties": {}}, "known_limit": "Where our DFT code holds a lanthanide's 4f shell in the core, it uses pslibrary's PAW files with an added f projector. That projector was set by agreement with VASP, so a repeat in VASP isn't wholly independent.", "caveats": ["The potential feels no long-range field, and it sets where the ions near the interface end up, and so the interface's dipole. Melting eight pairs again in r²SCAN moved their mean barriers by up to 0.7 eV, and the standard errors leave that out.", "A stack has a gap if r²SCAN gives it over 0.3 eV at its one k-point. The others are averaged in, and the mean is unsound if they are the majority.", "The learned potential treated Er as Y. DFT has Er with its 4f shell in the core, so the edges leave out any 4f levels.", "By our own rule, a cell is partly crystallised if its cations' strongest Bragg peak is over half a perfect crystal's. Glassy ones have 0.15 to 0.4 of it, and some lie between.", "The hybrid's gaps of these glasses can miss those of real films by about 2 eV either way. Silica's is 9.9 eV against a measured 8.9 (Afanas'ev and Stesmans, 2000)."], "against_photoemission": "This very pair wasn't compared. In the check's Al₂O₃ on GaAs, the insulator's conduction edge over the channel's valence edge is 0.12 eV below one group's measured value, and the barrier for holes is 1.19 eV above what follows from that group's gap of the insulator. This design may miss by another amount.", "this_stack": {"electron_barrier_ev": 2.146, "hole_barrier_ev": 3.247, "r2scan_gap_at_one_k_point_ev": 1.655}, "mean_of_all_stacks": {"electron_barrier_ev": 2.06, "hole_barrier_ev": 3.333, "percent_with_a_gap": 100.0}, "partly_crystallised": false, "strongest_bragg_peak_of_the_cations": 0.212, "mean_atom_of_the_channel_faces": {"bonds_to_insulator_anions": 2.0, "bonds_to_insulator_cations": 0.125, "bonds_along_the_face": 0.0, "share_with_under_four_bonds": 0.0}, "largest_force_left_ev_angstrom": 0.078, "quench_ps": 13.8, "structure_from_learned_potential": {"lattice_angstrom": [[11.336, 0.0, 0.0], [0.0, 11.336, 0.0], [0.0, 0.0, 32.11]], "sites_fractional": [["Ga", 0.9492, 0.9851, 0.4485], ["Ga", 0.2482, 0.2484, 0.4313], ["Ga", 0.0114, 0.4817, 0.4367], ["Ga", 0.2477, 0.7812, 0.4496], ["Ga", 0.5039, 0.9671, 0.4443], ["Ga", 0.7707, 0.3053, 0.4526], ["Ga", 0.4605, 0.4618, 0.4357], ["Ga", 0.7688, 0.7539, 0.4327], ["As", 0.122, 0.3649, 0.3883], ["As", 0.3843, 0.1106, 0.4008], ["As", 0.1137, 0.8882, 0.4034], ["As", 0.3603, 0.6296, 0.402], ["As", 0.6275, 0.378, 0.3993], ["As", 0.8585, 0.1361, 0.4041], ["As", 0.6335, 0.8769, 0.3941], ["As", 0.8929, 0.6212, 0.3949], ["Ga", 0.9894, 0.2397, 0.3522], ["Ga", 0.2487, 0.9975, 0.3549], ["Ga", 0.008, 0.7553, 0.3534], ["Ga", 0.2502, 0.5037, 0.3525], ["Ga", 0.5038, 0.2459, 0.355], ["Ga", 0.7517, 0.0099, 0.353], ["Ga", 0.4954, 0.7453, 0.355], ["Ga", 0.7529, 0.5039, 0.3534], ["As", 0.125, 0.125, 0.3089], ["As", 0.375, 0.375, 0.3089], ["As", 0.125, 0.625, 0.3089], ["As", 0.375, 0.875, 0.3089], ["As", 0.625, 0.125, 0.3089], ["As", 0.875, 0.375, 0.3089], ["As", 0.625, 0.625, 0.3089], ["As", 0.875, 0.875, 0.3089], ["Ga", 0.0, 0.0, 0.2648], ["Ga", 0.25, 0.25, 0.2648], ["Ga", 0.0, 0.5, 0.2648], ["Ga", 0.25, 0.75, 0.2648], ["Ga", 0.5, 0.0, 0.2648], ["Ga", 0.75, 0.25, 0.2648], ["Ga", 0.5, 0.5, 0.2648], ["Ga", 0.75, 0.75, 0.2648], ["As", 0.125, 0.375, 0.2207], ["As", 0.375, 0.125, 0.2207], ["As", 0.125, 0.875, 0.2207], ["As", 0.375, 0.625, 0.2207], ["As", 0.625, 0.375, 0.2207], ["As", 0.875, 0.125, 0.2207], ["As", 0.625, 0.875, 0.2207], ["As", 0.875, 0.625, 0.2207], ["Ga", 0.0, 0.25, 0.1765], ["Ga", 0.25, 0.0, 0.1765], ["Ga", 0.0, 0.75, 0.1765], ["Ga", 0.25, 0.5, 0.1765], ["Ga", 0.5, 0.25, 0.1765], ["Ga", 0.75, 0.0, 0.1765], ["Ga", 0.5, 0.75, 0.1765], ["Ga", 0.75, 0.5, 0.1765], ["As", 0.125, 0.125, 0.1324], ["As", 0.375, 0.375, 0.1324], ["As", 0.125, 0.625, 0.1324], ["As", 0.375, 0.875, 0.1324], ["As", 0.625, 0.125, 0.1324], ["As", 0.875, 0.375, 0.1324], ["As", 0.625, 0.625, 0.1324], ["As", 0.875, 0.875, 0.1324], ["Ga", 0.9998, 0.0038, 0.0855], ["Ga", 0.2507, 0.2456, 0.0879], ["Ga", 0.0036, 0.5001, 0.09], ["Ga", 0.2471, 0.7546, 0.0884], ["Ga", 0.501, 0.9974, 0.0853], ["Ga", 0.7534, 0.2484, 0.0882], ["Ga", 0.4999, 0.5057, 0.0884], ["Ga", 0.7434, 0.7566, 0.0867], ["As", 0.1249, 0.3723, 0.0433], ["As", 0.3784, 0.1284, 0.0418], ["As", 0.141, 0.8919, 0.0433], ["As", 0.3683, 0.6273, 0.0443], ["As", 0.6393, 0.3879, 0.0476], ["As", 0.8667, 0.1261, 0.038], ["As", 0.6172, 0.8736, 0.034], ["As", 0.8855, 0.6347, 0.0502], ["Ga", 0.975, 0.2803, 0.9997], ["Ga", 0.281, 0.9913, 0.9919], ["Ga", 0.0048, 0.7669, 0.0078], ["Ga", 0.276, 0.4706, 0.0029], ["Ga", 0.51, 0.2671, 0.0074], ["Ga", 0.7129, 0.0355, 0.9895], ["Ga", 0.4541, 0.7585, 0.9917], ["Ga", 0.7847, 0.4992, 0.0063], ["O", 0.2268, 0.116, 0.6302], ["O", 0.4937, 0.6573, 0.9466], ["Er", 0.8768, 0.4755, 0.535], ["Al", 0.9225, 0.6193, 0.6264], ["Al", 0.1999, 0.8811, 0.5407], ["Er", 0.189, 0.7581, 0.8282], ["O", 0.0639, 0.3833, 0.7287], ["O", 0.7697, 0.3778, 0.8974], ["O", 0.0762, 0.3404, 0.6189], ["O", 0.3929, 0.5435, 0.8813], ["Al", 0.1051, 0.123, 0.5083], ["Al", 0.8899, 0.794, 0.5209], ["O", 0.5119, 0.4742, 0.6716], ["Al", 0.584, 0.4113, 0.5363], ["O", 0.5169, 0.7089, 0.5294], ["O", 0.7357, 0.0609, 0.6509], ["Er", 0.7338, 0.7658, 0.9335], ["O", 0.5612, 0.3919, 0.7535], ["O", 0.3792, 0.2965, 0.8451], ["Er", 0.6095, 0.2332, 0.9092], ["Al", 0.6714, 0.9445, 0.5485], ["O", 0.6551, 0.6619, 0.4537], ["O", 0.7268, 0.4652, 0.8114], ["Al", 0.7505, 0.3144, 0.8384], ["Al", 0.4733, 0.169, 0.8301], ["Al", 0.2206, 0.402, 0.7407], ["O", 0.7597, 0.9766, 0.9364], ["O", 0.1749, 0.7639, 0.5026], ["Al", 0.8879, 0.0935, 0.6583], ["O", 0.8446, 0.2469, 0.8019], ["O", 0.2015, 0.2792, 0.7859], ["O", 0.5393, 0.2448, 0.673], ["Al", 0.9435, 0.6714, 0.7826], ["O", 0.9584, 0.0726, 0.4979], ["Al", 0.2272, 0.2954, 0.8409], ["O", 0.9752, 0.0541, 0.701], ["Al", 0.0228, 0.6725, 0.9194], ["O", 0.6199, 0.8653, 0.765], ["O", 0.5712, 0.0737, 0.8], ["O", 0.0054, 0.8158, 0.7698], ["O", 0.3401, 0.8321, 0.8609], ["O", 0.0305, 0.2715, 0.9436], ["O", 0.1614, 0.856, 0.5951], ["Al", 0.2127, 0.1205, 0.7793], ["Al", 0.6999, 0.4621, 0.755], ["O", 0.5681, 0.9539, 0.5051], ["O", 0.7488, 0.8083, 0.5439], ["O", 0.5508, 0.6312, 0.8198], ["O", 0.1897, 0.0015, 0.5087], ["Er", 0.912, 0.2208, 0.7405], ["Al", 0.0047, 0.9476, 0.8012], ["Al", 0.9205, 0.3483, 0.6299], ["O", 0.3126, 0.8746, 0.6741], ["O", 0.0235, 0.5929, 0.8176], ["O", 0.417, 0.3904, 0.9836], ["Er", 0.9526, 0.1498, 0.8484], ["Al", 0.9217, 0.3795, 0.9189], ["O", 0.707, 0.6198, 0.8831], ["O", 0.7618, 0.1661, 0.873], ["Al", 0.1631, 0.2182, 0.597], ["O", 0.2138, 0.5707, 0.7106], ["O", 0.2701, 0.5825, 0.5379], ["O", 0.994, 0.0491, 0.913], ["O", 0.6282, 0.7023, 0.6525], ["O", 0.886, 0.2444, 0.6666], ["O", 0.5852, 0.2887, 0.5727], ["Al", 0.7008, 0.6112, 0.8293], ["Er", 0.2461, 0.3986, 0.5116], ["O", 0.5929, 0.2899, 0.8387], ["Al", 0.6934, 0.5007, 0.9171], ["O", 0.9194, 0.7902, 0.9086], ["O", 0.7684, 0.0762, 0.555], ["O", 0.9512, 0.0154, 0.6158], ["O", 0.6854, 0.5346, 0.5308], ["Er", 0.4333, 0.3522, 0.6195], ["O", 0.0688, 0.6709, 0.9699], ["O", 0.7244, 0.1279, 0.7311], ["Er", 0.2294, 0.6886, 0.6573], ["O", 0.8674, 0.9784, 0.8241], ["O", 0.2758, 0.5138, 0.9471], ["Al", 0.9536, 0.4807, 0.7124], ["Al", 0.1081, 0.1485, 0.9239], ["O", 0.3484, 0.3584, 0.4544], ["Al", 0.1391, 0.4762, 0.6006], ["O", 0.3312, 0.3365, 0.7096], ["Al", 0.4379, 0.5038, 0.9392], ["O", 0.9603, 0.6574, 0.5201], ["O", 0.8656, 0.8509, 0.4688], ["O", 0.2851, 0.5063, 0.618], ["O", 0.7941, 0.6967, 0.7958], ["Al", 0.5891, 0.61, 0.4962], ["O", 0.2764, 0.3043, 0.5725], ["O", 0.0591, 0.1554, 0.5605], ["O", 0.3905, 0.7139, 0.6117], ["O", 0.3549, 0.889, 0.5505], ["O", 0.5961, 0.9027, 0.5957], ["Er", 0.6878, 0.9954, 0.8519], ["O", 0.2569, 0.0322, 0.7374], ["O", 0.3738, 0.8795, 0.9673], ["Al", 0.4567, 0.844, 0.5146], ["Er", 0.4009, 0.9011, 0.6143], ["O", 0.4942, 0.0945, 0.8795], ["O", 0.873, 0.3909, 0.9749], ["O", 0.7337, 0.5822, 0.961], ["O", 0.8285, 0.4105, 0.7334], ["Er", 0.7253, 0.8671, 0.6534], ["O", 0.2891, 0.7573, 0.7709], ["O", 0.9701, 0.8922, 0.5531], ["O", 0.1522, 0.6615, 0.8872], ["Al", 0.3202, 0.624, 0.7453], ["O", 0.1784, 0.4353, 0.8611], ["Al", 0.6313, 0.0193, 0.7538], ["O", 0.9697, 0.5286, 0.9048], ["Er", 0.6465, 0.667, 0.5839], ["O", 0.1185, 0.9254, 0.8381], ["Al", 0.1174, 0.6186, 0.5176], ["O", 0.1596, 0.1819, 0.8724], ["O", 0.2274, 0.0707, 0.9443], ["O", 0.4948, 0.4986, 0.5763], ["O", 0.6291, 0.8403, 0.8841], ["O", 0.0699, 0.8251, 0.6755], ["O", 0.964, 0.3424, 0.864], ["O", 0.7095, 0.3043, 0.5081], ["O", 0.8188, 0.5771, 0.5905], ["O", 0.0766, 0.6124, 0.6191], ["O", 0.5496, 0.0029, 0.7044], ["O", 0.8894, 0.7742, 0.6293], ["Al", 0.7129, 0.7504, 0.7509], ["Er", 0.1602, 0.0091, 0.68], ["Al", 0.6337, 0.1289, 0.6852], ["Al", 0.0287, 0.4813, 0.8552], ["O", 0.9018, 0.8727, 0.9844], ["Al", 0.3673, 0.5919, 0.5796], ["O", 0.8117, 0.8182, 0.7143], ["O", 0.3305, 0.0906, 0.8154], ["O", 0.1613, 0.2405, 0.4808], ["Al", 0.915, 0.9346, 0.9345], ["Al", 0.2432, 0.5394, 0.8951], ["O", 0.9557, 0.6326, 0.7289], ["Er", 0.4731, 0.4477, 0.8176], ["Al", 0.9665, 0.7904, 0.7139], ["Er", 0.3979, 0.8867, 0.7347], ["O", 0.1293, 0.5306, 0.4718], ["O", 0.6636, 0.608, 0.7325], ["Er", 0.4839, 0.7222, 0.8761], ["O", 0.5613, 0.4238, 0.922], ["O", 0.0776, 0.4751, 0.5491], ["O", 0.5037, 0.4779, 0.4925], ["Er", 0.3018, 0.011, 0.8768], ["O", 0.9162, 0.4882, 0.6583], ["O", 0.8939, 0.4056, 0.4678], ["O", 0.3939, 0.8527, 0.4643], ["O", 0.8419, 0.3168, 0.5823], ["Al", 0.9345, 0.0487, 0.5572], ["Al", 0.4825, 0.3565, 0.708], ["O", 0.6107, 0.1662, 0.9743], ["Al", 0.555, 0.6136, 0.6896], ["O", 0.4347, 0.6852, 0.7136], ["Al", 0.0098, 0.8653, 0.6097], ["Al", 0.7273, 0.232, 0.5581], ["O", 0.319, 0.4963, 0.777], ["O", 0.0526, 0.0925, 0.7853]]}, "structure_after_r2scan": {"lattice_angstrom": [[11.336, 0.0, 0.0], [0.0, 11.336, 0.0], [0.0, 0.0, 32.11]], "sites_fractional": [["Ga", 0.9442, 0.9763, 0.4506], ["Ga", 0.2429, 0.2413, 0.4325], ["Ga", 0.0074, 0.4751, 0.4372], ["Ga", 0.2433, 0.7737, 0.4503], ["Ga", 0.4999, 0.959, 0.4455], ["Ga", 0.768, 0.2986, 0.4524], ["Ga", 0.4538, 0.4543, 0.4363], ["Ga", 0.7637, 0.75, 0.4333], ["As", 0.1201, 0.3606, 0.3888], ["As", 0.3818, 0.1056, 0.402], ["As", 0.1101, 0.8841, 0.4044], ["As", 0.3574, 0.6248, 0.4028], ["As", 0.6238, 0.3741, 0.3996], ["As", 0.8583, 0.1306, 0.405], ["As", 0.6313, 0.8751, 0.3942], ["As", 0.8898, 0.6177, 0.396], ["Ga", 0.9871, 0.2367, 0.3523], ["Ga", 0.2456, 0.9947, 0.3554], ["Ga", 0.0052, 0.7525, 0.3539], ["Ga", 0.2478, 0.501, 0.3528], ["Ga", 0.5012, 0.2427, 0.3553], ["Ga", 0.7504, 0.0083, 0.3532], ["Ga", 0.4933, 0.7423, 0.3556], ["Ga", 0.7499, 0.5012, 0.354], ["As", 0.125, 0.125, 0.3089], ["As", 0.375, 0.375, 0.3089], ["As", 0.125, 0.625, 0.3089], ["As", 0.375, 0.875, 0.3089], ["As", 0.625, 0.125, 0.3089], ["As", 0.875, 0.375, 0.3089], ["As", 0.625, 0.625, 0.3089], ["As", 0.875, 0.875, 0.3089], ["Ga", 0.0, 0.0, 0.2648], ["Ga", 0.25, 0.25, 0.2648], ["Ga", 0.0, 0.5, 0.2648], ["Ga", 0.25, 0.75, 0.2648], ["Ga", 0.5, 0.0, 0.2648], ["Ga", 0.75, 0.25, 0.2648], ["Ga", 0.5, 0.5, 0.2648], ["Ga", 0.75, 0.75, 0.2648], ["As", 0.125, 0.375, 0.2207], ["As", 0.375, 0.125, 0.2207], ["As", 0.125, 0.875, 0.2207], ["As", 0.375, 0.625, 0.2207], ["As", 0.625, 0.375, 0.2207], ["As", 0.875, 0.125, 0.2207], ["As", 0.625, 0.875, 0.2207], ["As", 0.875, 0.625, 0.2207], ["Ga", 0.0, 0.25, 0.1765], ["Ga", 0.25, 0.0, 0.1765], ["Ga", 0.0, 0.75, 0.1765], ["Ga", 0.25, 0.5, 0.1765], ["Ga", 0.5, 0.25, 0.1765], ["Ga", 0.75, 0.0, 0.1765], ["Ga", 0.5, 0.75, 0.1765], ["Ga", 0.75, 0.5, 0.1765], ["As", 0.125, 0.125, 0.1324], ["As", 0.375, 0.375, 0.1324], ["As", 0.125, 0.625, 0.1324], ["As", 0.375, 0.875, 0.1324], ["As", 0.625, 0.125, 0.1324], ["As", 0.875, 0.375, 0.1324], ["As", 0.625, 0.625, 0.1324], ["As", 0.875, 0.875, 0.1324], ["Ga", 0.9993, 0.003, 0.0851], ["Ga", 0.2502, 0.2458, 0.0876], ["Ga", 0.0029, 0.5006, 0.0893], ["Ga", 0.2504, 0.7517, 0.0886], ["Ga", 0.5004, 0.9968, 0.0849], ["Ga", 0.7535, 0.2481, 0.0877], ["Ga", 0.5006, 0.5048, 0.0879], ["Ga", 0.7436, 0.7558, 0.0862], ["As", 0.123, 0.3708, 0.0426], ["As", 0.3771, 0.1276, 0.0413], ["As", 0.1442, 0.8892, 0.0447], ["As", 0.3689, 0.6245, 0.0432], ["As", 0.6394, 0.3877, 0.0468], ["As", 0.8638, 0.1228, 0.0375], ["As", 0.6156, 0.8707, 0.0334], ["As", 0.8854, 0.6356, 0.0486], ["Ga", 0.972, 0.2768, 0.9995], ["Ga", 0.2778, 0.9869, 0.9926], ["Ga", 0.0089, 0.7683, 0.0071], ["Ga", 0.2747, 0.4675, 0.0021], ["Ga", 0.51, 0.2654, 0.0069], ["Ga", 0.7083, 0.0317, 0.9889], ["Ga", 0.4532, 0.7564, 0.99], ["Ga", 0.7836, 0.4993, 0.0048], ["O", 0.221, 0.0994, 0.6314], ["O", 0.4914, 0.656, 0.9441], ["Er", 0.8752, 0.4647, 0.5351], ["Al", 0.92, 0.6026, 0.6252], ["Al", 0.1924, 0.8706, 0.5408], ["Er", 0.1904, 0.7565, 0.8295], ["O", 0.0635, 0.3747, 0.7304], ["O", 0.766, 0.3737, 0.8964], ["O", 0.0748, 0.3266, 0.6197], ["O", 0.3876, 0.5382, 0.8796], ["Al", 0.0988, 0.1122, 0.5095], ["Al", 0.8847, 0.7833, 0.5231], ["O", 0.5015, 0.4668, 0.6709], ["Al", 0.5855, 0.4023, 0.5345], ["O", 0.5125, 0.6995, 0.5302], ["O", 0.7252, 0.0424, 0.655], ["Er", 0.7232, 0.7588, 0.9297], ["O", 0.5558, 0.3844, 0.7525], ["O", 0.3742, 0.2929, 0.8431], ["Er", 0.6079, 0.2329, 0.909], ["Al", 0.6639, 0.9359, 0.5496], ["O", 0.6458, 0.6616, 0.4534], ["O", 0.7216, 0.4588, 0.8095], ["Al", 0.7447, 0.3097, 0.8378], ["Al", 0.4686, 0.164, 0.8316], ["Al", 0.2169, 0.3726, 0.7457], ["O", 0.7528, 0.9625, 0.9367], ["O", 0.1706, 0.752, 0.5032], ["Al", 0.8778, 0.0798, 0.6604], ["O", 0.8382, 0.2391, 0.8021], ["O", 0.1962, 0.2615, 0.7878], ["O", 0.5352, 0.2399, 0.6711], ["Al", 0.9369, 0.6649, 0.7812], ["O", 0.9506, 0.0649, 0.4997], ["Al", 0.222, 0.2864, 0.8422], ["O", 0.9709, 0.0481, 0.7024], ["Al", 0.0178, 0.6661, 0.9191], ["O", 0.6113, 0.857, 0.7614], ["O", 0.5688, 0.0644, 0.8037], ["O", 0.991, 0.811, 0.7669], ["O", 0.3353, 0.8293, 0.8636], ["O", 0.0258, 0.2636, 0.9435], ["O", 0.1572, 0.8421, 0.5953], ["Al", 0.2043, 0.1003, 0.7836], ["Al", 0.6956, 0.454, 0.7531], ["O", 0.5637, 0.944, 0.5056], ["O", 0.744, 0.7991, 0.5477], ["O", 0.5427, 0.6216, 0.8188], ["O", 0.1798, 0.988, 0.5072], ["Er", 0.8996, 0.2106, 0.7409], ["Al", 0.9917, 0.9385, 0.8005], ["Al", 0.9183, 0.3341, 0.6298], ["O", 0.304, 0.8678, 0.6736], ["O", 0.0138, 0.5859, 0.817], ["O", 0.4159, 0.3884, 0.9829], ["Er", 0.9445, 0.1429, 0.848], ["Al", 0.9184, 0.3723, 0.9184], ["O", 0.7017, 0.615, 0.8809], ["O", 0.7567, 0.1611, 0.8741], ["Al", 0.1621, 0.2045, 0.5983], ["O", 0.1979, 0.5952, 0.7069], ["O", 0.2661, 0.5691, 0.538], ["O", 0.9845, 0.0437, 0.9107], ["O", 0.6222, 0.6931, 0.6501], ["O", 0.8759, 0.2318, 0.6662], ["O", 0.5833, 0.2835, 0.5725], ["Al", 0.6935, 0.6048, 0.8269], ["Er", 0.2379, 0.3874, 0.5123], ["O", 0.5872, 0.2867, 0.8389], ["Al", 0.6903, 0.4971, 0.9155], ["O", 0.9094, 0.7816, 0.9108], ["O", 0.7624, 0.0663, 0.556], ["O", 0.9361, 0.9999, 0.6172], ["O", 0.6859, 0.5272, 0.5286], ["Er", 0.4363, 0.3489, 0.6178], ["O", 0.0686, 0.6698, 0.969], ["O", 0.7154, 0.1208, 0.7326], ["Er", 0.22, 0.6888, 0.6524], ["O", 0.8562, 0.9726, 0.8246], ["O", 0.2733, 0.5099, 0.946], ["Al", 0.9537, 0.4707, 0.7123], ["Al", 0.1007, 0.1388, 0.9233], ["O", 0.3422, 0.3517, 0.4559], ["Al", 0.1395, 0.4618, 0.6004], ["O", 0.3259, 0.3212, 0.7118], ["Al", 0.4349, 0.5009, 0.9378], ["O", 0.9554, 0.6457, 0.5218], ["O", 0.8605, 0.8418, 0.471], ["O", 0.2856, 0.4957, 0.6172], ["O", 0.7858, 0.6904, 0.7932], ["Al", 0.5849, 0.6034, 0.4957], ["O", 0.2732, 0.2932, 0.5732], ["O", 0.0571, 0.139, 0.5625], ["O", 0.3835, 0.7079, 0.6107], ["O", 0.3477, 0.8828, 0.5503], ["O", 0.5844, 0.9008, 0.5961], ["Er", 0.6836, 0.9926, 0.854], ["O", 0.2463, 0.0138, 0.7408], ["O", 0.3737, 0.8797, 0.9669], ["Al", 0.4513, 0.8348, 0.5154], ["Er", 0.392, 0.8935, 0.6137], ["O", 0.4895, 0.0952, 0.8823], ["O", 0.87, 0.3868, 0.9744], ["O", 0.731, 0.5807, 0.9591], ["O", 0.8261, 0.3999, 0.7327], ["Er", 0.7265, 0.852, 0.6474], ["O", 0.289, 0.7486, 0.7731], ["O", 0.9675, 0.8817, 0.5541], ["O", 0.146, 0.6552, 0.886], ["Al", 0.3074, 0.6191, 0.743], ["O", 0.1732, 0.4281, 0.8605], ["Al", 0.6193, 0.0133, 0.7556], ["O", 0.9668, 0.5213, 0.9047], ["Er", 0.6448, 0.6483, 0.5832], ["O", 0.1063, 0.9137, 0.836], ["Al", 0.1135, 0.607, 0.5184], ["O", 0.1567, 0.1723, 0.8728], ["O", 0.2204, 0.062, 0.9445], ["O", 0.4974, 0.4937, 0.5762], ["O", 0.6197, 0.8341, 0.8816], ["O", 0.0576, 0.8245, 0.6718], ["O", 0.9607, 0.3342, 0.8638], ["O", 0.7052, 0.2956, 0.508], ["O", 0.8127, 0.5581, 0.5908], ["O", 0.0734, 0.5992, 0.6169], ["O", 0.5254, 0.0115, 0.7098], ["O", 0.8854, 0.7563, 0.6271], ["Al", 0.7058, 0.7431, 0.7476], ["Er", 0.1559, 0.0001, 0.6825], ["Al", 0.6219, 0.1197, 0.6867], ["Al", 0.023, 0.4748, 0.8545], ["O", 0.9216, 0.8897, 0.9863], ["Al", 0.3657, 0.5839, 0.579], ["O", 0.8025, 0.8081, 0.7096], ["O", 0.3263, 0.0797, 0.8191], ["O", 0.1556, 0.2306, 0.4822], ["Al", 0.9104, 0.9288, 0.9347], ["Al", 0.2382, 0.5337, 0.8941], ["O", 0.9475, 0.6239, 0.7276], ["Er", 0.4663, 0.4413, 0.815], ["Al", 0.9577, 0.7809, 0.7113], ["Er", 0.3909, 0.8747, 0.7335], ["O", 0.1257, 0.5193, 0.4727], ["O", 0.6585, 0.5985, 0.7301], ["Er", 0.4776, 0.7147, 0.8742], ["O", 0.5583, 0.4206, 0.9209], ["O", 0.0734, 0.4598, 0.5492], ["O", 0.5022, 0.4697, 0.4922], ["Er", 0.31, 0.0074, 0.8815], ["O", 0.917, 0.4737, 0.658], ["O", 0.8892, 0.3997, 0.4683], ["O", 0.3906, 0.8444, 0.4646], ["O", 0.8418, 0.306, 0.5812], ["Al", 0.929, 0.0367, 0.5588], ["Al", 0.4753, 0.3477, 0.7071], ["O", 0.6094, 0.164, 0.973], ["Al", 0.5469, 0.607, 0.6881], ["O", 0.4302, 0.6793, 0.7135], ["Al", 0.0067, 0.8536, 0.6122], ["Al", 0.7245, 0.223, 0.5581], ["O", 0.3084, 0.4865, 0.7738], ["O", 0.0414, 0.085, 0.7869]]}, "definitions": "The barrier for holes is the channel's valence edge less the insulator's, and that for electrons is the insulator's conduction edge less the channel's. By our own rule, the glass's valence edge passes over one filled level for every 20 anions, which in oxides usually puts it 0.2 to 0.7 eV under the highest, and with nitrogen can put it further. Its conduction edge passes over up to as many empty levels that are spread over fewer than ten atoms.", "run_times": ["r²SCAN and HSE06 on the channel's crystal in our DFT code (8 atoms): 46 s on 16 vCPUs (Intel Xeon).", "melt, quench and vibrations of the glass with PET-MAD, 6 runs (115 atoms): 2,223 to 2,359 s each on 4 vCPUs (AMD EPYC).", "r²SCAN relaxation of the glass in our DFT code, 6 runs (115 atoms): 125 to 364 s each on 16 vCPUs (AMD EPYC, Intel Xeon).", "levels of the glass in our DFT code, once with HSE06 and twice with dielectric-dependent PBE0, 6 runs (115 atoms): 325 to 509 s each on 16 vCPUs (AMD EPYC, Intel Xeon).", "melt and quench of the insulator on the channel with PET-MAD, 10 runs (250 atoms): 1,013 to 1,496 s each on 16 vCPUs (AMD EPYC, Intel Xeon).", "r²SCAN relaxation of the stack in our DFT code, 10 runs (250 atoms): 264 to 833 s each on 16 vCPUs (AMD EPYC, Intel Xeon)."]}